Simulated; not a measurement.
{"material": "amorphous Nb₂O₅", "defect": "holes trapped by the film itself, singly and as a closed-shell pair", "method": "These results are calculated by density functional theory, in the hybrid HSE06 unless a key names another functional. The film is modelled by 6 periodic cells, with no surface, which were chosen from 8 for a low energy and a wide gap. First the learned potential PET-MAD-S 1.6 quenched them from the melt at about 60 K/ps, with springs to keep hot anions from pairing. r²SCAN then aged each by keeping whichever of over 100 local disturbances lowered it, and r²SCAN+rVV10 relaxed it to zero stress. Plain r²SCAN then relaxed its atoms once more. Each site is one cell, with the deepest trap that was found in it at each charge. A pair can lie elsewhere than a single carrier, or switch several bonds, so U needn't be one trap's. Our plane-wave PAW DFT code relaxed each charge at fixed volume and spin, first in r²SCAN (500 eV) from distorted starts and from the neighbouring charges' structures, and then in HSE06 (450 eV) from the best of those, at Γ. Spin–orbit coupling and zero-point motion are left out. Charged cells have Kumagai and Oba's correction, and vertical levels that of Gake et al., both in our own code, with the film's dielectric constants from perturbation theory in r²SCAN, at Γ in one to three of its cells.", "known_error": "In our tests, mostly on vacancies, H and main-group guests in oxides and nitrides, a site's thermodynamic level in HSE06 moved by 0.05 eV in VASP at the same structures (root mean square), by 0.2 in a cell four times as large, and by 0.2 with 60% more starts, which moved a mean of six sites by 0.1. Most hardly moved, and a few by 1 eV or more. Those starts moved HSE06's vertical levels by 0.4 eV, and formation energies in both HSE06 and r²SCAN by 0.2, apart from two sites in Si₃N₄. Where we compared them, HSE06's gaps of such cells lay from about 1.5 eV under measured ones (SiO₂ and AlN) to about 1 over (Nb₂O₅), so whether a level near an edge is in a real film's gap isn't settled.", "check_against_measurements": "In HSE06, eleven vertical levels in amorphous oxides were 0.9 eV from measured absorption, photoemission and detrapping energies (root mean square), which misses our bar of 0.6, though an absorption also has the attraction that these leave out. The error in a change was 1.2 eV, against 2.1 for predicting none. HSE06's thermodynamic levels in two silicate glasses failed against redox potentials in melts: under 80% of pairs were in order, and changes were worse than predicting none. A melt compensates each charge and these cells don't, and the errors follow the defect's charge, by about 1 eV for each unit.", "warnings": ["Some of these results are doubtful; see the notes after them."], "definitions": "A level is the Fermi level at which two relaxed charges are equal in energy, whatever barrier lies between them. A vertical level keeps the atoms of its first charge, and has no attraction between electron and hole. Each method's edges are its own highest filled and lowest empty levels of the same cell with nothing added. They can be tail states, and they and the film's own traps can lie on the miscoordinated atoms that a fast quench leaves. U is the level at which a charge gains an electron less that at which it loses one. A carrier counts as spread if under about half of it lies in a sphere of 15 atoms' volume. So small a cell can't hold a shallow, hydrogen-like state. A state with no unpaired electron is spin-restricted. Each method has its own state of each charge, which is the lowest that it found, except that one with a spread carrier has to be 0.7 eV lower to count. Charges that weren't tried can be lower, as the film itself can trap further carriers. A bond is any contact within 0.45 Å of the covalent radii's sum that no third atom bridges at over 80°. An atom's spin or share is that in its Voronoi cell.", "charges_tried": ["+2", "+1", "0"], "site": "5 of 6", "the_host_cells_atoms_by_number_of_bonds_in_r2scan": {"Nb": {"4": 1, "5": 11, "6": 17, "7": 1}, "O": {"1": 2, "2": 53, "3": 20}}, "structure_before_relaxing_made_from_the_r2scan_host": {"lattice_angstrom": [[11.765, 0.346, 0.463], [0.338, 11.772, 0.193], [0.458, 0.195, 11.737]], "positions_angstrom": {"Nb1": [0.79, 10.2, 6.24], "Nb2": [12.47, 1.19, 11.89], "Nb3": [1.49, 6.69, 4.78], "Nb4": [5.29, 5.58, -1.07], "Nb5": [4.36, 4.09, 1.73], "Nb6": [7.55, 4.98, 6.65], "Nb7": [2.2, 2.2, 2.09], "Nb8": [11.24, 4.15, 4.34], "Nb9": [8.35, 6.76, 0.3], "Nb10": [4.8, 3.25, 8.21], "Nb11": [9.08, 1.04, 11.5], "Nb12": [4.01, 11.77, 6.88], "Nb13": [5.08, 6.5, 4.51], "Nb14": [8.34, 4.84, 3.07], "Nb15": [8.82, 11.55, 6.56], "Nb16": [6.08, 11.18, 3.95], "Nb17": [5.52, 1.91, 11.16], "Nb18": [8.27, 1.8, 3.25], "Nb19": [3.33, 7.57, 1.54], "Nb20": [2.2, 5.88, 8.24], "Nb21": [0.61, 7.03, 11.44], "Nb22": [7.99, 2.19, 8.16], "Nb23": [2.38, 4.13, 10.76], "Nb24": [0.87, 10.51, 2.73], "Nb25": [4.65, 8.54, 8.69], "Nb26": [7.08, 8.17, 2.81], "Nb27": [10.36, 7.91, 3.52], "Nb28": [7.58, 8.54, 6.24], "Nb29": [1.49, 10.06, 9.87], "Nb30": [3.66, 10.77, 0.98], "O31": [5.0, 7.68, 2.79], "O32": [10.03, 5.67, 3.71], "O33": [2.4, 11.08, 11.59], "O34": [6.15, 8.44, 7.46], "O35": [8.79, 1.87, 9.79], "O36": [7.27, 10.56, 5.39], "O37": [6.18, 8.22, 4.78], "O38": [1.01, 4.97, 4.19], "O39": [5.41, 7.64, 10.11], "O40": [1.24, 6.86, 9.46], "O41": [8.56, 4.01, 7.96], "O42": [12.62, 10.05, 8.58], "O43": [7.14, 1.39, 11.82], "O44": [10.91, 3.61, 5.91], "O45": [2.01, 7.26, 0.27], "O46": [4.13, 2.13, 1.07], "O47": [5.83, 4.9, 9.09], "O48": [11.71, 11.99, 1.97], "O49": [2.35, 9.48, 2.19], "O50": [8.15, 4.3, 5.12], "O51": [5.01, 11.99, 11.35], "O52": [-0.39, 7.15, 4.54], "O53": [7.17, 3.37, 2.74], "O54": [10.77, 10.81, 6.53], "O55": [2.12, 0.3, 1.94], "O56": [8.61, 5.14, 1.19], "O57": [8.76, 0.69, 4.69], "O58": [9.37, 1.28, 7.24], "O59": [3.56, 5.47, 10.35], "O60": [3.63, 4.52, 7.63], "O61": [12.64, 12.24, 10.32], "O62": [10.8, 1.99, 11.67], "O63": [3.57, 7.28, 7.94], "O64": [3.97, 2.9, 10.03], "O65": [6.37, 3.26, 7.07], "O66": [7.06, 0.58, 7.3], "O67": [2.55, 4.09, 1.18], "O68": [3.44, 6.8, 5.23], "O69": [3.22, 9.37, 9.68], "O70": [2.2, 11.53, 6.79], "O71": [5.84, 5.68, 6.0], "O72": [1.29, 6.07, 6.66], "O73": [4.59, 11.41, 5.15], "O74": [4.83, 11.02, 2.43], "O75": [0.92, 5.17, 11.52], "O76": [8.89, 7.62, 2.11], "O77": [12.29, 9.37, 11.46], "O78": [0.57, 2.5, 2.91], "O79": [7.6, 6.19, 10.76], "O80": [6.26, 2.19, 9.37], "O81": [4.62, 9.24, 12.29], "O82": [9.64, 3.17, 3.31], "O83": [1.54, 4.19, 9.13], "O84": [4.03, 1.69, 7.37], "O85": [4.74, 5.02, 3.33], "O86": [11.38, 7.35, 1.97], "O87": [6.39, 1.06, 3.55], "O88": [2.25, 7.05, 3.0], "O89": [1.86, 2.34, 11.74], "O90": [3.43, 2.86, 3.23], "O91": [4.37, 5.96, 0.87], "O92": [8.67, 0.84, 1.8], "O93": [1.03, 11.16, 4.41], "O94": [6.87, 7.86, 0.9], "O95": [7.15, 10.0, 2.79], "O96": [8.67, 8.35, 4.41], "O97": [5.46, 3.9, 0.05], "O98": [7.09, 6.17, 3.48], "O99": [10.44, 7.38, 11.3], "O100": [9.7, 11.16, 11.33], "O101": [4.34, -1.3, 7.75], "O102": [11.19, 9.64, 3.36], "O103": [1.41, 8.65, 5.49], "O104": [8.65, 9.69, 7.24], "O105": [8.22, 6.78, 6.69]}}, "gap_in_hse06_ev": 4.34, "gap_in_r2scan_ev": 3.25, "levels": [{"charges": "+2/+1", "above_valence_edge_in_hse06_ev": 2.29, "below_conduction_edge_in_hse06_ev": 2.05, "above_valence_edge_in_r2scan_ev": 1.4}, {"charges": "+1/0", "above_valence_edge_in_hse06_ev": 1.05, "below_conduction_edge_in_hse06_ev": 3.28, "above_valence_edge_in_r2scan_ev": 0.46}, {"charges": "+2/0", "above_valence_edge_in_hse06_ev": 1.67, "below_conduction_edge_in_hse06_ev": 2.66, "above_valence_edge_in_r2scan_ev": 0.93}], "vertical_levels": [{"from_charge": "+1", "to_charge": "0", "above_valence_edge_in_hse06_ev": 2.41, "below_conduction_edge_in_hse06_ev": 1.92}], "u_by_charge_in_hse06_ev": {"+1": -1.24}, "states_in_hse06": [{"charge": "+2", "unpaired_electrons": 0, "carriers": "bound", "lowest_of_the_charges_tried_at_fermi_levels": "below 1.67 eV", "correction_included_in_hse06_ev": 0.11, "new_bonds_between_anions": ["O45–O91 at 1.44 Å"], "trapped_pairs": [{"what": "two holes, in a new bond", "mainly_on": [{"atom": "O45", "bonds": "O at 1.44, Nb at 2.05, Nb at 2.15 Å"}, {"atom": "O91", "bonds": "O at 1.44, Nb at 1.90 Å"}]}], "other_minima": [{"uncorrected_energy_over_this_in_hse06_ev": 0.62, "unpaired_electrons": 0}], "unpaired_electrons_tried_in_either_method": [0], "starts": {"HSE06": 2, "r²SCAN": 24}, "largest_force_ev_per_angstrom": 0.022, "relaxed_positions_of_atoms_that_moved_over_0.15_angstrom": {"Nb1": [0.72, 10.32, 6.31], "Nb2": [12.39, 1.36, 11.86], "Nb3": [1.39, 6.76, 5.03], "Nb4": [5.36, 5.71, -1.22], "Nb5": [5.12, 3.71, 2.0], "Nb7": [2.35, 2.22, 2.04], "Nb9": [8.31, 6.54, 0.25], "Nb10": [4.93, 3.19, 8.29], "Nb11": [9.41, 0.95, 11.21], "Nb13": [5.04, 6.34, 4.6], "Nb14": [8.47, 5.05, 3.07], "Nb15": [8.79, 11.5, 6.28], "Nb17": [5.93, 1.42, 10.93], "Nb18": [8.27, 1.86, 3.02], "Nb19": [3.22, 7.85, 1.98], "Nb20": [2.32, 5.73, 8.37], "Nb22": [8.18, 2.16, 7.94], "Nb23": [2.68, 4.14, 10.95], "Nb24": [0.68, 10.62, 2.59], "Nb26": [7.08, 8.02, 2.86], "Nb29": [1.45, 10.18, 9.97], "O32": [10.09, 5.7, 3.86], "O33": [2.09, 11.0, 11.93], "O35": [9.17, 1.59, 9.45], "O36": [7.27, 10.59, 5.24], "O37": [6.13, 8.05, 4.77], "O38": [0.85, 5.12, 4.38], "O40": [1.3, 6.66, 9.57], "O41": [8.71, 4.0, 7.88], "O42": [12.53, 10.37, 8.71], "O43": [7.48, 0.43, 11.18], "O46": [5.64, 2.29, 0.63], "O47": [6.06, 4.83, 9.1], "O48": [11.66, 12.38, 2.09], "O49": [2.32, 9.61, 2.34], "O51": [4.83, 11.99, 11.37], "O52": [-0.44, 7.35, 4.56], "O53": [7.01, 3.47, 2.75], "O54": [10.7, 10.94, 6.59], "O56": [8.48, 4.9, 1.13], "O57": [8.77, 0.64, 4.3], "O58": [9.26, 1.5, 6.64], "O59": [3.79, 5.49, 10.27], "O60": [3.79, 4.47, 7.7], "O61": [13.19, 12.48, 10.35], "O62": [10.83, 2.28, 11.49], "O64": [4.31, 2.82, 10.05], "O65": [6.52, 3.18, 7.05], "O66": [7.26, 0.38, 7.3], "O67": [3.27, 3.6, 0.97], "O69": [3.13, 9.52, 9.7], "O70": [2.14, 11.65, 6.57], "O71": [5.8, 5.51, 6.02], "O72": [1.36, 5.99, 6.85], "O73": [4.69, 11.53, 5.13], "O75": [1.33, 5.18, 11.72], "O76": [8.84, 7.09, 2.27], "O77": [12.43, 9.16, 11.48], "O78": [0.92, 2.78, 3.01], "O79": [7.73, 6.3, 10.53], "O80": [6.53, 2.05, 9.26], "O82": [9.6, 3.3, 3.23], "O83": [1.81, 4.07, 9.31], "O87": [6.45, 1.03, 3.29], "O88": [2.04, 7.29, 3.3], "O90": [4.0, 2.38, 2.92], "O91": [3.05, 6.36, 0.81], "O92": [8.56, 1.16, 1.41], "O93": [0.81, 11.03, 4.31], "O94": [6.97, 7.71, 0.94], "O95": [6.97, 9.83, 2.75], "O97": [5.43, 4.96, 0.53], "O98": [6.94, 6.04, 3.5], "O99": [10.48, 7.16, 11.4], "O100": [10.98, 11.46, 11.39], "O101": [4.15, -1.28, 7.65], "O102": [11.06, 9.68, 3.09], "O103": [1.32, 8.68, 5.83], "O104": [8.68, 9.64, 7.02]}}, {"charge": "+1", "unpaired_electrons": 1, "carriers": "bound", "correction_included_in_hse06_ev": 0.03, "atoms_with_most_spin": [{"atom": "O31", "spin": 0.82, "bonds": "Nb at 2.16, Nb at 2.20, Nb at 2.37 Å"}, {"atom": "O37", "spin": 0.11, "bonds": "Nb at 2.04, Nb at 2.12, Nb at 2.14 Å"}], "other_minima": [{"uncorrected_energy_over_this_in_hse06_ev": 0.13, "unpaired_electrons": 1}, {"uncorrected_energy_over_this_in_hse06_ev": 0.46, "unpaired_electrons": 1}], "unpaired_electrons_tried_in_either_method": [1], "starts": {"HSE06": 6, "r²SCAN": 10}, "largest_force_ev_per_angstrom": 0.027, "relaxed_positions_of_atoms_that_moved_over_0.15_angstrom": {"Nb13": [5.14, 6.38, 4.58], "Nb19": [3.14, 7.6, 1.44], "Nb21": [0.46, 7.01, 11.33], "O42": [12.76, 10.11, 8.56], "O50": [8.22, 4.38, 5.23], "O53": [7.23, 3.34, 2.9], "O70": [2.19, 11.6, 6.65], "O91": [4.28, 6.07, 0.95], "O94": [6.85, 7.72, 1.0]}}, {"charge": "0", "unpaired_electrons": 0, "lowest_of_the_charges_tried_at_fermi_levels": "above 1.67 eV", "unpaired_electrons_tried_in_either_method": [0], "starts": {"HSE06": 2, "r²SCAN": 6}, "largest_force_ev_per_angstrom": 0.02, "relaxed_positions_of_atoms_that_moved_over_0.15_angstrom": {"O42": [12.77, 10.12, 8.56], "O70": [2.18, 11.62, 6.64], "O101": [4.19, -1.32, 7.69]}}], "notes_on_the_results": {"warnings": ["A later check found that this learned potential's quench tends to leave Nb₂O₅ too open. We haven't tested how that affects the defects."]}}